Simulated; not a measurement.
{"formula": "InGaAs2", "space_group": "I-42d", "property": "point defect", "of": {"defect": "Sn on In's site"}, "method": {"name": "r²SCAN+rVV10 supercell at one k-point, searched from several starting structures in PBEsol, corrected for its size, and set against HSE06's band edges", "program": "VASP 6.6.1, with our DFT code for the band edges and the permittivity, and pydefect 0.10.1 for the correction", "known_error": "Twenty donors' levels were 0.15 eV from measured ones on average, but the seven deeper than 0.1 eV were 0.4 off and the worst 1.4; formation energies were 0.5 eV off for Schottky and Frenkel pairs, nearly all in halides, and a like calculation of neutral oxygen vacancies was 0.8 eV off."}, "notes": ["Charges from +1 to −1 were calculated, in a supercell of 48 atoms whose images lie 11.0 Å apart. There, at one mean-value k-point, away from Γ, VASP relaxed eight defect structures with PBEsol, and then, with r²SCAN+rVV10, the best at each charge that the defect held. A relaxation stops, often at its first step in the second functional, once it is predicted to gain under 4 meV more in the first or 8 meV in the second, and that gain is counted. One that runs out of steps may have up to 50 meV left. The size correction (after Kumagai and Oba) uses a static permittivity of 13.8 to 13.9 by axis, from our DFT code's perturbation theory with r²SCAN. That functional gives this crystal a direct gap of only 0.53 eV, so the permittivity is a rough one, from a coarse k-mesh that avoids the points of high symmetry.", "A DX centre isn't ruled out, since the search has missed that deep state of charge −1 in other such donors. Only the nearest neighbours are listed, so longer bonds may be left out."], "caution": "Some of these results are doubtful; see the notes after them.", "structure": {"cell": {"a": 5.875, "c": 11.654}, "sites": [["In", "4a", 0, 0, 0], ["Ga", "4b", 0, 0, 0.5], ["As", "8d", 0.2757, 0.25, 0.125]], "relaxed_in": "r²SCAN+rVV10", "starting_structure": "a calculated one from the Alexandria database"}, "values": {"host_band_gap_eV": 0.86, "stable_charges": [1, 0], "further_charges_may_be_stable": true, "transition_levels": [{"charges": "+1/0", "above_valence_band_eV": 0.86, "below_conduction_band_eV": 0.0, "kind": "shallow donor"}], "formation_energy_with_fermi_level_at_valence_band_top_eV": {"+1": -0.44, "0": 0.41}, "formation_energy_with_fermi_level_in_mid_gap_eV": -0.01, "growth_for_these_energies": {"favours_the_defect": "most", "chemical_potentials_from_elements_at_0_K_eV": {"Sn": -0.07, "In": -0.62}, "in_equilibrium_with": ["the phases into which the crystal would decompose, in its place", "solid GaAs from the Materials Project", "solid SnAs from the Materials Project"]}}, "ground_state": {"method": "r²SCAN+rVV10", "program": "our DFT code", "energy_above_hull_meV_per_atom": 8, "magnetic_order": "none"}, "notes_on_the_results": {"notes": ["Aligned by the mean electrostatic potential, HSE06's valence-band top lies 0.15 eV below r²SCAN+rVV10's, and its conduction-band bottom 0.21 eV above r²SCAN+rVV10's, whose gap is 0.50 eV with the supercell's settings. Unless it is said below, a deep level stays put while those edges move, so its depth changes by that edge's shift.", "The level (+1/0) is shallow: no deeper state of its electron was found by a search that began in PBEsol, and a hydrogen-like model with a calculated band mass of 0.058 free-electron masses binds it by under 0.01 eV.", "At a charge of +1, it has 4 As at 2.62 Å, where In had 4 As at 2.63 Å.", "These energies put the crystal 8 meV per atom above its competing phases of other formulas, which is within the functional's error, so it is taken as level with them, which narrows the chemical potentials' range or fixes them.", "With the Fermi level at the valence-band top, the formation energy is 2.61 eV at a charge of −1. By these runs that charge is never stable, and in a larger cell the defect may not keep it.", "With the Fermi level less than 0.44 eV above the valence-band top its energy is below zero, so it would form until it had pushed the Fermi level back.", "The remaining notes are on the crystal's structure and ground state.", "Only estimates put some other structures of this formula higher, so one may still be lower. They rest partly on a stored DFT result in our DFT code's r²SCAN, shifted by a fit to the scale of our DFT code's r²SCAN+rVV10, and partly on a structure that a learned potential relaxed, and DFT didn't.", "At its size, the gap in r²SCAN+rVV10 is typically 20 to 40% too narrow, by our tests, and can be under half the real one."]}, "run_times": {"this_property": ["Our DFT code, r²SCAN single point, 2 runs (8 atoms): 7 s (75 k-points) and 13 s (200 k-points) on 4 vCPUs (AMD EPYC).", "Our DFT code, r²SCAN single point with band energies, 3 runs (8 atoms): from 10 s (5×5×5 k-mesh, bands at 4 k-points) to 21 s (147 k-points, bands at 70 k-points) on 4 vCPUs (AMD EPYC), summing to 42 s.", "Our DFT code, HSE06 single point (8 atoms, 75 k-points): 31 s on 16 vCPUs (AMD EPYC).", "Our DFT code, r²SCAN DFPT permittivity and Born charges with their ground state (8 atoms, 75 k-points): 9.6 min on 4 vCPUs (AMD EPYC).", "Our DFT code, r²SCAN DFPT Γ-point phonons with their ground state (8 atoms, 75 k-points): 8.4 min on 16 vCPUs (AMD EPYC).", "pydefect, finite-size charge corrections, 7 runs: 2 to 3 s each on 4 vCPUs (AMD EPYC), summing to 20 s.", "Its runs, timed or not, include those on the perfect crystal, and any on an element, but not those behind its hull of competing phases."]}}